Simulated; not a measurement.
{"formula": "Sr2GeO4", "space_group": "Pna2_1", "property": "point defect", "of": {"defect": "V on Ge's site", "site": ["Ge", "4a", 0.0207, 0.2723, 0.6536]}, "method": {"name": "r²SCAN supercell at one k-point, searched from several starting structures in PBEsol, corrected for its size, and set against HSE06's band edges", "program": "VASP 6.6.1, with our DFT code for the band edges and the permittivity, and pydefect 0.10.1 for the correction", "known_error": "Twenty-nine levels of Ti to Cu, nearly all in tetrahedral semiconductors, were 0.2 eV from measured ones on average, but both in gaps of over 3.5 eV were 0.8 too high; formation energies were 0.5 eV off for Schottky and Frenkel pairs, nearly all in halides, and a like calculation of neutral oxygen vacancies was 0.8 eV off."}, "notes": ["Only the nearest neighbours are listed, so longer bonds may be left out.", "The remaining notes are on the crystal's structure and ground state.", "The gap in r²SCAN is typically 20 to 30% too narrow, by our tests."], "caution": "Some of these results are doubtful; see the notes after them.", "values": {"stable_charges": null, "transition_levels": null, "formation_energy_with_fermi_level_at_valence_band_top_eV": null, "formation_energy_with_fermi_level_in_mid_gap_eV": null}, "structure": {"cell": {"a": 14.306, "b": 5.877, "c": 9.936}, "sites": [["Sr", "4a", 0.0442, 0.2237, 0], ["Sr", "4a", 0.1209, 0.203, 0.3672], ["Sr", "4a", 0.1286, 0.728, 0.7721], ["Sr", "4a", 0.2035, 0.7088, 0.142], ["Ge", "4a", 0.0207, 0.2723, 0.6536], ["Ge", "4a", 0.2355, 0.7188, 0.486], ["O", "4a", 0.005, 0.0458, 0.7651], ["O", "4a", 0.0301, 0.4782, 0.2221], ["O", "4a", 0.0433, 0.7865, 0.0051], ["O", "4a", 0.1232, 0.82, 0.5186], ["O", "4a", 0.1364, 0.3313, 0.6134], ["O", "4a", 0.2025, 0.1444, 0.135], ["O", "4a", 0.2038, 0.4652, 0.9305], ["O", "4a", 0.2478, 0.5074, 0.3624]], "relaxed_in": "r²SCAN", "starting_structure": "a calculated one from the Materials Project"}, "ground_state": {"method": "r²SCAN", "program": "our DFT code", "energy_above_hull_meV_per_atom": 0, "magnetic_order": "none"}, "notes_on_the_results": {"notes": ["Charges from +1 to −1 were calculated, in a supercell of 112 atoms whose images lie 11.5 Å apart. There, at one mean-value k-point, away from Γ, VASP relaxed 14 defect structures with PBEsol, and then, with r²SCAN, the best at each charge that the defect held. A relaxation stops, often at its first step in the second functional, once it is predicted to gain under 4 meV more in the first or 8 meV in the second, and that gain is counted. One that runs out of steps may have up to 50 meV left. The size correction (after Kumagai and Oba) uses a static permittivity of 12.1 to 13.5 by axis. Of two sites it is on the one that is lowest at a charge of +1, by 0.19 eV in PBEsol. Its other charges were started only there, and on another site its levels may differ.", "The band edges are HSE06's, by our DFT code, 5.5 eV apart. Aligned by the mean electrostatic potential, HSE06's valence-band top lies 0.80 eV below r²SCAN's, and its conduction-band bottom 0.21 eV above r²SCAN's, whose gap is 4.46 eV with the supercell's settings. Unless it is said below, a deep level stays put while those edges move, so its depth changes by that edge's shift.", "The defect's levels aren't settled, since at a charge of +1 a run didn't finish or didn't settle.", "The study goes on without counting those runs of the defect, so none of the numbers below is settled. As the Fermi level rises through the gap, the defect's charge goes from +1 to 0, then −1. (+1/0) lies 4.08 eV above the valence-band top and 1.39 eV below the conduction-band bottom. (0/−1) lies 4.98 eV above the valence-band top and 0.49 eV below the conduction-band bottom.", "At a charge of +1, it has 4 O at 1.70 to 1.73 Å, where Ge had 4 O at 1.74 to 1.77 Å. At a charge of 0, with one unpaired electron and 90% of the atoms' spin on one V, it has 4 O at 1.76 to 1.83 Å, where Ge had 4 O at 1.74 to 1.77 Å. At a charge of −1, with two unpaired electrons and 95% of the atoms' spin on one V, it has 4 O at 1.85 to 1.91 Å, where Ge had 4 O at 1.74 to 1.77 Å.", "Formation energy, not settled: −0.95 eV with the Fermi level in mid-gap (−3.68 eV at the valence-band top and −0.09 eV at the conduction-band bottom), under the conditions of growth that favour the defect most, with chemical potentials, counted from the elements at 0 K, of −2.24 eV for V and 0.00 eV for Ge, in equilibrium with elemental Ge, solid SrO from the Materials Project and solid Sr₃V₂O₈ from the Materials Project. Where the energy is below zero, the defect would form until it had moved the Fermi level.", "At a charge of 0 the defect can capture a hole from the valence-band top, which frees 4.08 eV. Its luminescence isn't settled, since its levels aren't, so these numbers are only for information. The atoms then move, by 3.1 amu^½ Å in mass-weighted distance, and give 1.31 eV to phonons, so the emission peaks at 2.78 eV. Of that relaxation, 0.38 eV is the correction for the cell's size, mostly for the ions' polarisation beyond it. The motion and its forces are only those within the cell. By the forces that set off that motion, the phonons' mean energy is 74 meV, and so the Huang–Rhys factor is 18. That makes the band 0.73 eV wide at half its height in the cold, and 0.78 eV at 300 K. The two states' parabolas cross 1.5 eV up, which is the classical barrier to capture without light. Any error in HSE06's gap passes into these energies.", "At a charge of +1 at least one starting structure didn't settle, or rearranged the whole cell, and is left out. Where V has a partly filled d or f shell, its levels are less sure, since r²SCAN misplaces such a shell."]}, "run_times": {"this_property": ["Our DFT code, r²SCAN single point (56 atoms, 12 k-points): 36 s on 4 vCPUs (AMD EPYC).", "Our DFT code, HSE06 single point (56 atoms, 8 k-points): 2.8 min on 32 vCPUs (AMD EPYC).", "Our DFT code, r²SCAN single point with band energies (56 atoms, 30 k-points, bands at 4 k-points): 22 s on 16 vCPUs (AMD EPYC).", "Our DFT code, r²SCAN DFPT Γ-point phonons, permittivity and Born charges with their ground state (56 atoms, 12 k-points, further k-points of its own for the field's response): 6.8 min on 16 vCPUs (AMD EPYC).", "pydefect, finite-size charge corrections, 13 runs: 2 s each on 4 vCPUs (Intel Xeon), summing to 26 s.", "Its runs, timed or not, include those on the perfect crystal, and any on an element, but not those behind its hull of competing phases."]}}